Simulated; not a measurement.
{"title": "The resistivity that Al8Mo3's own point defects add", "method": "Plane-wave PAW DFT, at 570 eV with a Fermi–Dirac smearing of 0.1 eV. In a small cell of 55 sites, r²SCAN relaxed each defect from one or more shaken starts with no symmetry, and the lowest end was searched for lower electronic and magnetic states in each functional but LAK, which is run without spin, and only where r²SCAN finds no moment. A moment that gains under 0.01 eV is dropped. That form, and up to two within 0.2 eV of it, were then relaxed with their symmetry held in a large cell of 220 sites at the crystal's own lattice, which chose between them. The resistivity is that of a lone defect in the infinite metal, to all orders in the large cell's self-consistent potential (on 3×3×3 k-points), and is averaged over its equivalent sites and orientations. One at.% is one defect for each 100 of the crystal's atoms. For each self-interstitial (Al and Mo), one further start was the lowest form of our separate search, in which a learned potential proposed forms and DFT relaxed them. Its end was ranked in the large cell too, and is taken if it's lower by about 0.02 eV or more. PBEsol, RPBE and LAK take the same structure, scaled to their own volume of the crystal. It's the cold, dilute limit, with no phonons, clusters or Kondo effect, and with no spin–orbit coupling unless that is named.", "our tests": "In our r²SCAN tests on about ten symmetric defects in six good metals, a denser mesh or a smearing of 0.04 eV changed the resistivity by at most 2%, and a cell of half the size by at most 4% (or 5% for one very weak scatterer). On 28 impurities' places, about twice as many fresh starts of the same kinds found nothing lower by more than about 0.01 eV, but other kinds of start often did. The functionals' spread is no bound on the error.", "lab check": "This method passed its lab check on elemental metals. The main method differed from the measured residual resistivities of 67 solutes and vacancies, in 12 elemental metals, by 30% on average, where our limit for passing is 35%. The 6 vacancies were off by a factor of 1.6 on average (5 too high), and the 12 solutes in cobalt by a factor of 1.6 on average (11 too low). The worst was a magnetic solute, too low by a factor of 4.9 in r²SCAN, but within a quarter in three other functionals. The main method differed from 6 less certain values, among them Ru's only two, by a factor of 2.3 on average. We found no measurement for Rh, Ir or a compound.", "host": {"formula": "Al8Mo3", "structure": "space group C2/m", "space group": "C2/m (12)", "a, b and c in r²SCAN, Å": [9.174, 3.634, 10.027], "α, β and γ, degrees": [90.0, 100.9, 90.0]}, "defects": [{"defect": "Al begun between the sites, with a host atom displaced", "the added resistivity in the dilute limit, in µΩ·cm per at.%, as a mean over directions": {"r²SCAN": 19000.0, "PBEsol": 16600.0, "RPBE": 18800.0, "LAK": 22000.0}, "the methods' range, as % of their mean": 28, "that resistivity along each axis, in r²SCAN": {"a": 13900.0, "b": 24000.0, "c": 18600.0}, "that resistivity from the small cell, in r²SCAN": {"relaxed": 8600.0}, "the relaxed defect, in r²SCAN": {"nearest atoms' distances from it, Å (and those of their sites in the perfect crystal)": ["1 Al at 2.30 (0.53)", "1 Al at 2.52 (2.39)", "2 Mo at 2.52 (2.46)", "1 Al at 2.66 (2.54)", "2 Al at 2.69 (2.69)", "2 Mo at 2.85 (2.91)"], "largest move of a host atom, Å": 1.77, "swelling of the crystal at a fixed number of sites, Å³, from the stress": 23.3}, "search": {"starts": 9, "of which ended in this form": 2, "next lowest ends, in r²SCAN": [{"eV higher, in the large cell": 0.0, "nearest atoms": {"Al": 4, "Mo": 2}, "shortest distance, Å": 2.28}, {"eV higher, in the small cell": 0.5, "nearest atoms": {"Al": 5, "Mo": 4}, "shortest distance, Å": 2.28}]}, "doubts": ["Some of these results are doubtful; see the notes after them."], "notes_on_the_results": {"doubts": ["Defects add very much in this crystal, as they do in semimetals. The value is only the slope at vanishing concentration, with the pure, cold crystal's Fermi level. A whole at.% would shift and blur the bands, and may add far less, as it may at room temperature.", "The small cell's value is 55% lower, so the large one's may not have converged.", "A host atom has moved 1.77 Å from its site, so the name says only how the defect began, and the method is less reliable for it.", "Its r²SCAN energy of formation is about 0.6 eV lower than in the small cell, and so may not have converged.", "Another form lies within 0.04 eV, and may be the real one.", "In r²SCAN, PBEsol, RPBE and LAK the program warns that the defect's disturbance fills the supercell."]}}, {"defect": "Mo as an extra atom that has pushed Al off its site", "the added resistivity in the dilute limit, in µΩ·cm per at.%, as a mean over directions": {"r²SCAN": 10700.0, "PBEsol": 10900.0, "RPBE": 11400.0, "LAK": 11800.0}, "the methods' range, as % of their mean": 10, "that resistivity along each axis, in r²SCAN": {"a": 7820.0, "b": 14900.0, "c": 9520.0}, "that resistivity from the small cell, in r²SCAN": {"relaxed": 5310.0}, "the relaxed defect, in r²SCAN": {"nearest atoms' distances from it, Å (and those of their sites in the perfect crystal)": ["2 Mo at 2.59 (2.50)", "1 Al at 2.64 (0.06)", "2 Mo at 2.75 (2.68)", "2 Al at 2.77 (2.79)", "1 Al at 2.80 (2.81)", "2 Al at 2.86 (2.82)", "1 Al at 2.94 (2.89)", "1 Al at 2.95 (2.96)"], "largest move of a host atom, Å": 2.68, "swelling of the crystal at a fixed number of sites, Å³, from the stress": 25.8}, "search": {"starts": 6, "of which ended in this form": 1, "next lowest ends, in r²SCAN": [{"eV higher, in the large cell": 0.32, "nearest atoms": {"Mo": 2, "Al": 4}, "shortest distance, Å": 2.34}, {"eV higher, in the large cell": 0.32, "nearest atoms": {"Mo": 2, "Al": 4}, "shortest distance, Å": 2.34}, {"eV higher, in the small cell": 0.79, "nearest atoms": {"Al": 5, "Mo": 2}, "shortest distance, Å": 2.37}]}, "doubts": ["Some of these results are doubtful; see the notes after them."], "notes_on_the_results": {"doubts": ["Defects add very much in this crystal, as they do in semimetals. The value is only the slope at vanishing concentration, with the pure, cold crystal's Fermi level. A whole at.% would shift and blur the bands, and may add far less, as it may at room temperature.", "The small cell's value is 50% lower, so the large one's may not have converged.", "A host atom has moved 2.68 Å from its site, so the method is less reliable for it.", "In r²SCAN, PBEsol, RPBE and LAK the program warns that the defect's disturbance fills the supercell."]}}, {"defect": "a vacancy on the Al site 4i (number 1)", "the added resistivity in the dilute limit, in µΩ·cm per at.%, as a mean over directions": {"r²SCAN": 3600.0, "PBEsol": 3680.0, "RPBE": 3900.0, "LAK": 3460.0}, "the methods' range, as % of their mean": 12, "that resistivity along each axis, in r²SCAN": {"a": 2980.0, "b": 5360.0, "c": 2750.0}, "that resistivity from the small cell, in r²SCAN": {"relaxed": 2560.0, "with the host's atoms left on their sites": 15200.0}, "the relaxed defect, in r²SCAN": {"nearest atoms' distances from the empty site, Å (and those of their sites in the perfect crystal)": ["2 Al at 2.42 (2.65)", "2 Al at 2.50 (2.69)", "1 Al at 2.70 (2.77)", "2 Al at 2.71 (2.82)", "1 Mo at 2.86 (2.72)", "2 Mo at 2.87 (2.79)", "1 Al at 2.89 (2.92)", "1 Mo at 2.91 (2.81)"], "largest move of a host atom, Å": 0.23, "swelling of the crystal at a fixed number of sites, Å³, from the stress": -6.5}, "search": {"starts": 1}, "doubts": ["Some of these results are doubtful; see the notes after them."], "notes_on_the_results": {"doubts": ["Defects add very much in this crystal, as they do in semimetals. The value is only the slope at vanishing concentration, with the pure, cold crystal's Fermi level. A whole at.% would shift and blur the bands, and may add far less, as it may at room temperature.", "The small cell's value is 29% lower, so the large one's may not have converged.", "In r²SCAN, PBEsol, RPBE and LAK the program warns that the defect's disturbance fills the supercell."]}}, {"defect": "a vacancy on the Al site 4i (number 2)", "the added resistivity in the dilute limit, in µΩ·cm per at.%, as a mean over directions": {"r²SCAN": 3610.0, "PBEsol": 3890.0, "RPBE": 3980.0, "LAK": 3250.0}, "the methods' range, as % of their mean": 20, "that resistivity along each axis, in r²SCAN": {"a": 3100.0, "b": 5340.0, "c": 2700.0}, "that resistivity from the small cell, in r²SCAN": {"relaxed": 2450.0, "with the host's atoms left on their sites": 4490.0}, "the relaxed defect, in r²SCAN": {"nearest atoms' distances from the empty site, Å (and those of their sites in the perfect crystal)": ["2 Mo at 2.59 (2.55)", "2 Mo at 2.68 (2.63)", "1 Al at 2.69 (2.77)", "2 Al at 2.69 (2.79)", "2 Al at 2.70 (2.82)", "1 Al at 2.83 (2.87)", "1 Al at 2.89 (2.92)", "1 Al at 2.89 (2.93)"], "largest move of a host atom, Å": 0.12, "swelling of the crystal at a fixed number of sites, Å³, from the stress": -6.3}, "search": {"starts": 1}, "doubts": ["Some of these results are doubtful; see the notes after them."], "notes_on_the_results": {"doubts": ["Defects add very much in this crystal, as they do in semimetals. The value is only the slope at vanishing concentration, with the pure, cold crystal's Fermi level. A whole at.% would shift and blur the bands, and may add far less, as it may at room temperature.", "The small cell's value is 32% lower, so the large one's may not have converged.", "In r²SCAN, PBEsol, RPBE and LAK the program warns that the defect's disturbance fills the supercell."]}}, {"defect": "a vacancy on the Al site 4i (number 3)", "the added resistivity in the dilute limit, in µΩ·cm per at.%, as a mean over directions": {"r²SCAN": 1810.0, "PBEsol": 1720.0, "RPBE": 1880.0, "LAK": 1810.0}, "the methods' range, as % of their mean": 9, "that resistivity along each axis, in r²SCAN": {"a": 1460.0, "b": 2680.0, "c": 1440.0}, "that resistivity from the small cell, in r²SCAN": {"relaxed": 924.0, "with the host's atoms left on their sites": 7370.0}, "the relaxed defect, in r²SCAN": {"nearest atoms' distances from the empty site, Å (and those of their sites in the perfect crystal)": ["2 Al at 2.50 (2.69)", "2 Al at 2.61 (2.68)", "2 Al at 2.69 (2.79)", "2 Mo at 2.78 (2.69)", "1 Al at 2.79 (2.85)", "1 Al at 2.84 (2.87)", "1 Mo at 2.88 (2.77)", "1 Mo at 3.04 (2.98)"], "largest move of a host atom, Å": 0.2, "swelling of the crystal at a fixed number of sites, Å³, from the stress": -5.2}, "search": {"starts": 1}, "doubts": ["Some of these results are doubtful; see the notes after them."], "notes_on_the_results": {"doubts": ["Defects add very much in this crystal, as they do in semimetals. The value is only the slope at vanishing concentration, with the pure, cold crystal's Fermi level. A whole at.% would shift and blur the bands, and may add far less, as it may at room temperature.", "The small cell's value is 49% lower, so the large one's may not have converged.", "In r²SCAN, PBEsol, RPBE and LAK the program warns that the defect's disturbance fills the supercell."]}}, {"defect": "a vacancy on the Al site 4i (number 4)", "the added resistivity in the dilute limit, in µΩ·cm per at.%, as a mean over directions": {"r²SCAN": 931.0, "PBEsol": 974.0, "RPBE": 1090.0, "LAK": 983.0}, "the methods' range, as % of their mean": 16, "that resistivity along each axis, in r²SCAN": {"a": 732.0, "b": 1410.0, "c": 720.0}, "that resistivity from the small cell, in r²SCAN": {"relaxed": 767.0, "with the host's atoms left on their sites": 697.0}, "the relaxed defect, in r²SCAN": {"nearest atoms' distances from the empty site, Å (and those of their sites in the perfect crystal)": ["2 Al at 2.49 (2.68)", "1 Al at 2.53 (2.71)", "1 Al at 2.71 (2.85)", "2 Mo at 2.83 (2.78)", "2 Al at 2.89 (2.83)", "2 Mo at 2.89 (2.84)", "1 Al at 2.90 (2.93)", "1 Mo at 3.05 (2.97)"], "largest move of a host atom, Å": 0.19, "swelling of the crystal at a fixed number of sites, Å³, from the stress": -2.7}, "search": {"starts": 1}, "doubts": ["Some of these results are doubtful; see the notes after them."], "notes_on_the_results": {"doubts": ["Defects add very much in this crystal, as they do in semimetals. The value is only the slope at vanishing concentration, with the pure, cold crystal's Fermi level. A whole at.% would shift and blur the bands, and may add far less, as it may at room temperature.", "The small cell's value is 18% lower, so the large one's may not have converged.", "In r²SCAN, PBEsol and RPBE the program warns that the defect's disturbance fills the supercell."]}}, {"defect": "a vacancy on the Mo site 2a", "the added resistivity in the dilute limit, in µΩ·cm per at.%, as a mean over directions": {"r²SCAN": 194.0, "PBEsol": 210.0, "RPBE": 199.0, "LAK": 182.0}, "the methods' range, as % of their mean": 14, "that resistivity along each axis, in r²SCAN": {"a": 155.0, "b": 316.0, "c": 120.0}, "that resistivity from the small cell, in r²SCAN": {"relaxed": 211.0, "with the host's atoms left on their sites": 176.0}, "the relaxed defect, in r²SCAN": {"nearest atoms' distances from the empty site, Å (and those of their sites in the perfect crystal)": ["4 Al at 2.49 (2.63)", "4 Al at 2.79 (2.79)", "2 Al at 2.86 (2.81)", "2 Al at 3.07 (2.98)"], "largest move of a host atom, Å": 0.14, "swelling of the crystal at a fixed number of sites, Å³, from the stress": -1.6}, "search": {"starts": 1}, "doubts": ["Some of these results are doubtful; see the notes after them."], "notes_on_the_results": {"doubts": ["Defects add very much in this crystal, as they do in semimetals. The value is only the slope at vanishing concentration, with the pure, cold crystal's Fermi level. A whole at.% would shift and blur the bands, and may add far less, as it may at room temperature.", "In r²SCAN, PBEsol, RPBE and LAK the program warns that the defect's disturbance fills the supercell."]}}, {"defect": "a vacancy on the Mo site 4i", "the added resistivity in the dilute limit, in µΩ·cm per at.%, as a mean over directions": {"r²SCAN": 14300.0, "PBEsol": 13900.0, "RPBE": 15100.0, "LAK": 16400.0}, "the methods' range, as % of their mean": 17, "that resistivity along each axis, in r²SCAN": {"a": 10800.0, "b": 19600.0, "c": 12800.0}, "that resistivity from the small cell, in r²SCAN": {"relaxed": 5880.0, "with the host's atoms left on their sites": 5390.0}, "the relaxed defect, in r²SCAN": {"nearest atoms' distances from the empty site, Å (and those of their sites in the perfect crystal)": ["2 Al at 2.36 (2.55)", "2 Al at 2.69 (2.69)", "1 Al at 2.79 (2.72)", "2 Al at 2.81 (2.78)", "1 Al at 2.87 (2.77)", "2 Al at 2.91 (2.84)"], "largest move of a host atom, Å": 0.19, "swelling of the crystal at a fixed number of sites, Å³, from the stress": -1.0}, "search": {"starts": 1}, "doubts": ["Some of these results are doubtful; see the notes after them."], "notes_on_the_results": {"doubts": ["Defects add very much in this crystal, as they do in semimetals. The value is only the slope at vanishing concentration, with the pure, cold crystal's Fermi level. A whole at.% would shift and blur the bands, and may add far less, as it may at room temperature.", "The small cell's value is 59% lower, so the large one's may not have converged.", "In r²SCAN, PBEsol, RPBE and LAK the program warns that the defect's disturbance fills the supercell."]}}, {"defect": "Al on the Mo site 2a", "the added resistivity in the dilute limit, in µΩ·cm per at.%, as a mean over directions": {"r²SCAN": 19400.0, "PBEsol": 17600.0, "RPBE": 19600.0, "LAK": 21900.0}, "the methods' range, as % of their mean": 22, "that resistivity along each axis, in r²SCAN": {"a": 14300.0, "b": 25300.0, "c": 18300.0}, "that resistivity from the small cell, in r²SCAN": {"relaxed": 13300.0, "with the host's atoms left on their sites": 11300.0}, "the relaxed defect, in r²SCAN": {"nearest atoms' distances from it, Å (and those of their sites in the perfect crystal)": ["4 Al at 2.68 (2.63)", "4 Al at 2.82 (2.79)", "2 Al at 2.84 (2.81)", "2 Al at 3.04 (2.98)"], "largest move of a host atom, Å": 0.08, "swelling of the crystal at a fixed number of sites, Å³, from the stress": 6.1}, "search": {"starts": 1}, "doubts": ["Some of these results are doubtful; see the notes after them."], "notes_on_the_results": {"doubts": ["Defects add very much in this crystal, as they do in semimetals. The value is only the slope at vanishing concentration, with the pure, cold crystal's Fermi level. A whole at.% would shift and blur the bands, and may add far less, as it may at room temperature.", "The small cell's value is 31% lower, so the large one's may not have converged.", "In r²SCAN, PBEsol, RPBE and LAK the program warns that the defect's disturbance fills the supercell."]}}, {"defect": "Al on the Mo site 4i", "the added resistivity in the dilute limit, in µΩ·cm per at.%, as a mean over directions": {"r²SCAN": 4240.0, "PBEsol": 3540.0, "RPBE": 4230.0, "LAK": 5470.0}, "the methods' range, as % of their mean": 44, "that resistivity along each axis, in r²SCAN": {"a": 3310.0, "b": 5840.0, "c": 3770.0}, "that resistivity from the small cell, in r²SCAN": {"relaxed": 5830.0, "with the host's atoms left on their sites": 4930.0}, "the relaxed defect, in r²SCAN": {"nearest atoms' distances from it, Å (and those of their sites in the perfect crystal)": ["2 Al at 2.64 (2.43)", "2 Al at 2.76 (2.64)", "2 Al at 2.76 (2.92)", "1 Mo at 2.78 (2.81)", "2 Al at 2.86 (2.89)", "1 Al at 2.91 (2.83)", "1 Al at 2.93 (2.92)"], "largest move of a host atom, Å": 0.22, "distance from the site's middle, Å": 0.56, "swelling of the crystal at a fixed number of sites, Å³, from the stress": 3.6}, "search": {"starts": 1}, "doubts": ["Some of these results are doubtful; see the notes after them."], "notes_on_the_results": {"doubts": ["Defects add very much in this crystal, as they do in semimetals. The value is only the slope at vanishing concentration, with the pure, cold crystal's Fermi level. A whole at.% would shift and blur the bands, and may add far less, as it may at room temperature.", "The small cell's value is 38% higher, so the large one's may not have converged.", "In r²SCAN, PBEsol, RPBE and LAK the program warns that the defect's disturbance fills the supercell."]}}, {"defect": "Mo on the Al site 4i (number 1)", "the added resistivity in the dilute limit, in µΩ·cm per at.%, as a mean over directions": {"r²SCAN": 5950.0, "PBEsol": 5920.0, "RPBE": 6840.0, "LAK": 4570.0}, "the methods' range, as % of their mean": 39, "that resistivity along each axis, in r²SCAN": {"a": 4770.0, "b": 9570.0, "c": 3940.0}, "that resistivity from the small cell, in r²SCAN": {"relaxed": 5880.0, "with the host's atoms left on their sites": 7630.0}, "the relaxed defect, in r²SCAN": {"nearest atoms' distances from it, Å (and those of their sites in the perfect crystal)": ["1 Mo at 2.59 (2.60)", "2 Al at 2.68 (2.71)", "2 Al at 2.70 (2.63)", "2 Al at 2.72 (2.75)", "1 Al at 2.74 (2.78)", "2 Mo at 2.87 (2.86)", "1 Mo at 2.92 (2.80)", "1 Al at 2.94 (3.04)"], "largest move of a host atom, Å": 0.14, "distance from the site's middle, Å": 0.12, "swelling of the crystal at a fixed number of sites, Å³, from the stress": 3.9}, "search": {"starts": 1}, "doubts": ["Some of these results are doubtful; see the notes after them."], "notes_on_the_results": {"doubts": ["Defects add very much in this crystal, as they do in semimetals. The value is only the slope at vanishing concentration, with the pure, cold crystal's Fermi level. A whole at.% would shift and blur the bands, and may add far less, as it may at room temperature.", "In PBEsol and RPBE the program warns that the defect's disturbance fills the supercell."]}}, {"defect": "Mo on the Al site 4i (number 2)", "the added resistivity in the dilute limit, in µΩ·cm per at.%, as a mean over directions": {"r²SCAN": 4930.0, "PBEsol": 5210.0, "RPBE": 5330.0, "LAK": 6000.0}, "the methods' range, as % of their mean": 20, "that resistivity along each axis, in r²SCAN": {"a": 3200.0, "b": 9000.0, "c": 2850.0}, "that resistivity from the small cell, in r²SCAN": {"relaxed": 4960.0, "with the host's atoms left on their sites": 5430.0}, "the relaxed defect, in r²SCAN": {"nearest atoms' distances from it, Å (and those of their sites in the perfect crystal)": ["2 Mo at 2.57 (2.51)", "2 Mo at 2.73 (2.67)", "2 Al at 2.77 (2.78)", "1 Al at 2.79 (2.78)", "2 Al at 2.80 (2.83)", "1 Al at 2.88 (2.85)", "1 Al at 2.93 (2.89)", "1 Al at 2.95 (2.97)"], "largest move of a host atom, Å": 0.1, "swelling of the crystal at a fixed number of sites, Å³, from the stress": 3.1}, "search": {"starts": 1}, "doubts": ["Some of these results are doubtful; see the notes after them."], "notes_on_the_results": {"doubts": ["Defects add very much in this crystal, as they do in semimetals. The value is only the slope at vanishing concentration, with the pure, cold crystal's Fermi level. A whole at.% would shift and blur the bands, and may add far less, as it may at room temperature.", "In r²SCAN, PBEsol, RPBE and LAK the program warns that the defect's disturbance fills the supercell.", "In PBEsol the sum over the host's states may be over 5% off, by the program's own estimate."]}}, {"defect": "Mo on the Al site 4i (number 3)", "the added resistivity in the dilute limit, in µΩ·cm per at.%, as a mean over directions": {"r²SCAN": 5040.0, "PBEsol": 5720.0, "RPBE": 6030.0, "LAK": 5780.0}, "the methods' range, as % of their mean": 18, "that resistivity along each axis, in r²SCAN": {"a": 3860.0, "b": 8170.0, "c": 3380.0}, "that resistivity from the small cell, in r²SCAN": {"relaxed": 3240.0, "with the host's atoms left on their sites": 10100.0}, "the relaxed defect, in r²SCAN": {"nearest atoms' distances from it, Å (and those of their sites in the perfect crystal)": ["2 Mo at 2.58 (2.53)", "1 Al at 2.64 (2.51)", "2 Al at 2.67 (2.54)", "2 Al at 2.81 (2.87)", "1 Al at 2.84 (2.85)", "2 Al at 2.87 (3.01)", "1 Mo at 2.95 (2.87)"], "largest move of a host atom, Å": 0.15, "distance from the site's middle, Å": 0.34, "swelling of the crystal at a fixed number of sites, Å³, from the stress": 3.6}, "search": {"starts": 1}, "doubts": ["Some of these results are doubtful; see the notes after them."], "notes_on_the_results": {"doubts": ["Defects add very much in this crystal, as they do in semimetals. The value is only the slope at vanishing concentration, with the pure, cold crystal's Fermi level. A whole at.% would shift and blur the bands, and may add far less, as it may at room temperature.", "The small cell's value is 36% lower, so the large one's may not have converged.", "In r²SCAN, PBEsol, RPBE and LAK the program warns that the defect's disturbance fills the supercell."]}}, {"defect": "Mo on the Al site 4i (number 4)", "the added resistivity in the dilute limit, in µΩ·cm per at.%, as a mean over directions": {"r²SCAN": 18500.0, "PBEsol": 17100.0, "RPBE": 19000.0, "LAK": 20000.0}, "the methods' range, as % of their mean": 16, "that resistivity along each axis, in r²SCAN": {"a": 12800.0, "b": 25400.0, "c": 16900.0}, "that resistivity from the small cell, in r²SCAN": {"relaxed": 3950.0, "with the host's atoms left on their sites": 6410.0}, "the relaxed defect, in r²SCAN": {"nearest atoms' distances from it, Å (and those of their sites in the perfect crystal)": ["2 Mo at 2.67 (2.72)", "1 Al at 2.73 (2.66)", "2 Al at 2.74 (2.74)", "2 Al at 2.76 (2.70)", "1 Al at 2.83 (2.79)", "1 Mo at 2.91 (2.91)", "2 Mo at 2.95 (2.99)", "1 Al at 3.05 (3.12)"], "largest move of a host atom, Å": 0.08, "distance from the site's middle, Å": 0.2, "swelling of the crystal at a fixed number of sites, Å³, from the stress": 1.4}, "search": {"starts": 1}, "doubts": ["Some of these results are doubtful; see the notes after them."], "notes_on_the_results": {"doubts": ["Defects add very much in this crystal, as they do in semimetals. The value is only the slope at vanishing concentration, with the pure, cold crystal's Fermi level. A whole at.% would shift and blur the bands, and may add far less, as it may at room temperature.", "The small cell's value is 79% lower, so the large one's may not have converged.", "In r²SCAN, PBEsol, RPBE and LAK the program warns that the defect's disturbance fills the supercell."]}}], "off its composition": {"about": "The host's chemical potentials are those of dilute vacancies and antisites (and of any self-interstitials that were calculated) at a low temperature. An excess is held by the commonest of them, as long as that has under 2% of its sites at 400 °C. Near that limit, or near a switch, several defects share it. In our tests the given value was then up to 45% off at that limit, and up to severalfold or more at a switch. No second phase is allowed for, so a real compound may not get that far off its composition.", "energies of formation at the exact composition, eV": {"Al begun between the sites, with a host atom displaced": {"r²SCAN": 3.91, "PBEsol": 3.7, "RPBE": 3.5}, "Mo as an extra atom that has pushed Al off its site": {"r²SCAN": 5.75, "PBEsol": 5.45, "RPBE": 5.16}, "a vacancy on the Al site 4i (number 1)": {"r²SCAN": 2.17, "PBEsol": 2.07, "RPBE": 1.94}, "a vacancy on the Al site 4i (number 2)": {"r²SCAN": 1.96, "PBEsol": 1.93, "RPBE": 1.74}, "a vacancy on the Al site 4i (number 3)": {"r²SCAN": 2.33, "PBEsol": 2.28, "RPBE": 2.1}, "a vacancy on the Al site 4i (number 4)": {"r²SCAN": 2.87, "PBEsol": 2.81, "RPBE": 2.59}, "a vacancy on the Mo site 2a": {"r²SCAN": 1.83, "PBEsol": 1.63, "RPBE": 1.54}, "a vacancy on the Mo site 4i": {"r²SCAN": 2.07, "PBEsol": 1.89, "RPBE": 1.8}, "Al on the Mo site 2a": {"r²SCAN": 3.16, "PBEsol": 2.76, "RPBE": 2.71}, "Al on the Mo site 4i": {"r²SCAN": 1.98, "PBEsol": 1.71, "RPBE": 1.72}, "Mo on the Al site 4i (number 1)": {"r²SCAN": 2.92, "PBEsol": 2.66, "RPBE": 2.51}, "Mo on the Al site 4i (number 2)": {"r²SCAN": 2.23, "PBEsol": 2.03, "RPBE": 1.92}, "Mo on the Al site 4i (number 3)": {"r²SCAN": 2.0, "PBEsol": 1.87, "RPBE": 1.71}, "Mo on the Al site 4i (number 4)": {"r²SCAN": 1.83, "PBEsol": 1.63, "RPBE": 1.54}}, "the switch for Al": "As the excess grows another defect takes it over, unless a second phase forms first. In equilibrium at 400 °C, with no vibrations, the fraction of their sites that each has at that switch is about 2e-11 in r²SCAN, 2e-11 in PBEsol and 1e-08 in RPBE.", "an excess of Al, below the switch": {"is held by": {"r²SCAN": "a vacancy on the Mo site 2a", "PBEsol": "a vacancy on the Mo site 2a", "RPBE": "a vacancy on the Mo site 2a"}, "added resistivity in the dilute limit, µΩ·cm for each at.% more Al": {"r²SCAN": 267.0, "PBEsol": 289.0, "RPBE": 274.0}, "doubt": "Defects add very much in this crystal, as they do in semimetals. The value is only the slope at vanishing concentration, with the pure, cold crystal's Fermi level. A whole at.% would shift and blur the bands, and may add far less, as it may at room temperature."}, "an excess of Al, above the switch": {"is held by": {"r²SCAN": "Al on the Mo site 4i", "PBEsol": "Al on the Mo site 4i", "RPBE": "Al on the Mo site 4i"}, "added resistivity in the dilute limit, µΩ·cm for each at.% more Al": {"r²SCAN": 4240.0, "PBEsol": 3540.0, "RPBE": 4230.0}, "doubt": "Defects add very much in this crystal, as they do in semimetals. The value is only the slope at vanishing concentration, with the pure, cold crystal's Fermi level. A whole at.% would shift and blur the bands, and may add far less, as it may at room temperature."}, "an excess of Mo": {"is held by": {"r²SCAN": "Mo on the Al site 4i (number 4)", "PBEsol": "Mo on the Al site 4i (number 4)", "RPBE": "Mo on the Al site 4i (number 4)"}, "added resistivity in the dilute limit, µΩ·cm for each at.% more Mo": {"r²SCAN": 18500.0, "PBEsol": 17100.0, "RPBE": 19000.0}, "doubt": "Defects add very much in this crystal, as they do in semimetals. The value is only the slope at vanishing concentration, with the pure, cold crystal's Fermi level. A whole at.% would shift and blur the bands, and may add far less, as it may at room temperature."}}, "series": ["The resistivity of compounds for wiring that are off their composition (those whose own defects typically add over 60 µΩ·cm per at.%)", "The resistivity of self-interstitials in conductors for wiring (those whose own defects typically add over 60 µΩ·cm per at.%)", "The resistivity of vacancies in conductors for wiring (those whose own defects typically add over 60 µΩ·cm per at.%)", "The resistivity of antisites in conductors for wiring (those whose own defects typically add over 60 µΩ·cm per at.%)"], "structures, in r²SCAN": {"crystal": {"primitive vectors, Å": [[0.0, -3.6336, 0.0], [-4.5869, 1.8168, 0.0011], [1.8983, 0.0, -9.8452]], "atoms, Å": ["Al -1.918 -1.8168 -0.887", "Al -0.7706 0 -8.9571", "Al 1.1952 -1.8168 -8.0773", "Al -3.8838 0 -1.7669", "Al -1.5044 -1.8168 -7.1116", "Al -1.1843 0 -2.7325", "Al -0.3399 -1.8168 -4.5106", "Al -2.3487 0 -5.3335", "Mo 0 0 0", "Mo -3.0722 -1.8168 -3.3543", "Mo 0.3836 0 -6.4898"], "supercell, in primitive vectors": [[-2, 1, -1], [-3, -1, 1], [-1, 3, 1]]}, "Al begun between the sites, with a host atom displaced": {"place in the crystal, Å": [-4.476, 0.0, -4.235], "nearest atoms, from there": ["Al 0 0 0", "Al -1.942 0 -1.223", "Al 2.257 0 -1.117", "Mo 1.46 1.839 0.924", "Mo 1.46 -1.839 0.924", "Al 0.683 0 2.572", "Al -1.284 -1.821 1.506", "Al -1.284 1.821 1.506", "Mo 0.176 -1.77 -2.227", "Mo 0.176 1.77 -2.227", "Mo -3.214 0 0.921", "Al -2.523 -2.29 -1.095", "Al -2.523 2.29 -1.095", "Al 3.343 0 1.55", "Al -0.394 -3.691 -0.236", "Al -0.394 3.691 -0.236", "Al -1.524 0 -3.465", "Al -2.01 0 3.36", "Al 1.157 0 -3.815", "Al 2.148 -3.641 -1.081", "Al 2.148 3.641 -1.081", "Al 0.597 -3.647 2.501", "Al 0.597 3.647 2.501", "Al 2.972 1.835 -2.883", "Al 2.972 -1.835 -2.883", "Al 4.153 1.838 -0.249", "Al 4.153 -1.838 -0.249"]}, "Mo as an extra atom that has pushed Al off its site": {"place in the crystal, Å": [7.217, 0.0, -11.671], "nearest atoms, from there": ["Mo 0 0 0", "Mo 0.943 1.727 -1.68", "Mo 0.943 -1.727 -1.68", "Al 2.623 0 -0.33", "Mo -0.772 1.811 1.916", "Mo -0.772 -1.811 1.916", "Al -1.925 1.777 -0.887", "Al -1.925 -1.777 -0.887", "Al -2.636 0 0.955", "Al 1.875 1.902 1.027", "Al 1.875 -1.902 1.027", "Al -1.188 0 -2.694", "Al 1.166 0 2.704", "Al -0.05 3.52 0.019", "Al -0.05 -3.52 0.019", "Al -1.451 0 3.647", "Al 3.013 0 -2.594", "Al 1.082 0 -3.833", "Mo -3.818 0 -1.543", "Mo 3.901 0 1.883", "Al -2.643 3.611 0.95", "Al -2.643 -3.611 0.95", "Al 2.659 3.682 -0.795", "Al 2.659 -3.682 -0.795", "Al -1.081 3.624 -2.702", "Al -1.081 -3.624 -2.702"]}, "a vacancy on the Al site 4i (number 1)": {"place in the crystal, Å": [-1.918, -1.817, -0.887], "nearest atoms, from there": ["Al -0.69 1.639 1.638", "Al -0.69 -1.639 1.638", "Al 0.684 -1.695 -1.709", "Al 0.684 1.695 -1.709", "Al 2.576 0 -0.819", "Al -1.901 -1.727 -0.852", "Al -1.901 1.727 -0.852", "Mo -1.2 0 -2.597", "Mo 1.979 -1.864 0.913", "Mo 1.979 1.864 0.913", "Al 1.249 0 2.609", "Mo -2.761 0 0.908", "Al -0.002 -3.606 0.017", "Al -0.002 3.606 0.017", "Al -1.472 0 3.594", "Al 1.567 0 -3.595", "Al 3.845 0 1.766", "Al -3.86 0 -1.835", "Mo -1.162 -3.614 -2.463", "Mo -1.162 3.614 -2.463", "Al 2.603 -3.63 -0.891", "Al 2.603 3.63 -0.891", "Mo -2.672 3.621 0.878", "Mo -2.672 -3.621 0.878", "Mo 3.43 -1.805 -2.463", "Mo 3.43 1.805 -2.463"]}, "a vacancy on the Al site 4i (number 2)": {"place in the crystal, Å": [1.195, -1.817, -8.077], "nearest atoms, from there": ["Mo -0.825 -1.821 1.647", "Mo -0.825 1.821 1.647", "Mo 0.716 1.842 -1.804", "Mo 0.716 -1.842 -1.804", "Al 2.532 0 -0.895", "Al 1.82 -1.76 0.916", "Al 1.82 1.76 0.916", "Al -1.883 -1.742 -0.84", "Al -1.883 1.742 -0.84", "Al -2.647 0 0.997", "Al -1.166 0 -2.642", "Al 0.99 0 2.715", "Al -0.009 -3.577 0.004", "Al -0.009 3.577 0.004", "Al 1.414 0 -3.511", "Al -1.536 0 3.547", "Mo 3.764 0 1.58", "Mo -3.872 0 -1.765", "Al 2.605 -3.622 -0.879", "Al 2.605 3.622 -0.879", "Al -2.678 -3.619 0.962", "Al -2.678 3.619 0.962", "Al -1.211 3.615 -2.636", "Al -1.211 -3.615 -2.636", "Al 1.04 -3.617 2.728", "Al 1.04 3.617 2.728"]}, "a vacancy on the Al site 4i (number 3)": {"place in the crystal, Å": [-1.504, -1.817, -7.112], "nearest atoms, from there": ["Al 0.703 -1.665 -1.722", "Al 0.703 1.665 -1.722", "Al -0.793 -1.792 1.727", "Al -0.793 1.792 1.727", "Al -1.846 -1.733 -0.911", "Al -1.846 1.733 -0.911", "Mo 1.95 -1.867 0.659", "Mo 1.95 1.867 0.659", "Al 1.198 0 2.514", "Al 2.69 0 -0.899", "Mo -2.777 0 0.752", "Mo -1.223 0 -2.78", "Al 0.021 -3.607 -0.024", "Al 0.021 3.607 -0.024", "Al 1.484 0 -3.609", "Mo -1.584 0 3.67", "Al 3.753 0 1.761", "Al -3.853 0 -1.821", "Mo -2.691 3.617 0.631", "Mo -2.691 -3.617 0.631", "Al 2.696 -3.631 -0.972", "Al 2.696 3.631 -0.972", "Al 1.167 -3.651 2.593", "Al 1.167 3.651 2.593", "Mo -1.192 -3.614 -2.712", "Mo -1.192 3.614 -2.712"]}, "a vacancy on the Al site 4i (number 4)": {"place in the crystal, Å": [-0.34, -1.817, -4.511], "nearest atoms, from there": ["Al -0.804 -1.702 1.627", "Al -0.804 1.702 1.627", "Al 2.405 0 -0.789", "Al -1.076 0 -2.491", "Mo 0.74 -1.878 -1.988", "Mo 0.74 1.878 -1.988", "Mo 1.881 -1.862 1.151", "Mo 1.881 1.862 1.151", "Al -2.01 -1.894 -0.84", "Al -2.01 1.894 -0.84", "Al 1.065 0 2.696", "Mo -2.854 0 1.079", "Al 0.019 -3.643 -0.008", "Al 0.019 3.643 -0.008", "Al 1.534 0 -3.521", "Al -1.572 0 3.572", "Al 3.72 0 1.758", "Mo -3.829 0 -1.882", "Al 2.589 -3.662 -0.831", "Al 2.589 3.662 -0.831", "Al -1.15 -3.659 -2.622", "Al -1.15 3.659 -2.622", "Al 3.423 -1.806 -2.583", "Al 3.423 1.806 -2.583", "Al 1.029 -3.631 2.729", "Al 1.029 3.631 2.729"]}, "a vacancy on the Mo site 2a": {"place in the crystal, Å": [0.0, 0.0, 0.0], "nearest atoms, from there": ["Al -0.691 1.705 1.683", "Al -0.691 -1.705 1.683", "Al 0.691 -1.705 -1.683", "Al 0.691 1.705 -1.683", "Al 1.936 -1.797 0.89", "Al 1.936 1.797 0.89", "Al -1.936 1.797 -0.89", "Al -1.936 -1.797 -0.89", "Al -2.71 0 0.9", "Al 2.71 0 -0.9", "Al 1.196 0 2.83", "Al -1.196 0 -2.83", "Mo 0 -3.611 0", "Mo 0 3.611 0", "Mo -1.537 0 3.37", "Mo 1.537 0 -3.37", "Al 3.836 0 1.734", "Al -3.836 0 -1.734", "Al -2.658 3.615 0.892", "Al 2.658 3.615 -0.892", "Al -2.658 -3.615 0.892", "Al 2.658 -3.615 -0.892", "Al -1.174 -3.615 -2.716", "Al 1.174 -3.615 2.716", "Al 1.174 3.615 2.716", "Al -1.174 3.615 -2.716"]}, "a vacancy on the Mo site 4i": {"place in the crystal, Å": [-3.072, -1.817, -3.354], "nearest atoms, from there": ["Al -0.76 -1.687 1.461", "Al -0.76 1.687 1.461", "Al 1.894 -1.809 0.606", "Al 1.894 1.809 0.606", "Al 1.179 0 2.524", "Al 0.699 -1.867 -1.983", "Al 0.699 1.867 -1.983", "Al -2.799 0 0.632", "Al -1.889 -1.87 -1.182", "Al -1.889 1.87 -1.182", "Al 2.881 0 -1.188", "Mo -1.138 0 -3.096", "Mo 0.002 -3.632 0.006", "Mo 0.002 3.632 0.006", "Mo -1.519 0 3.319", "Al 1.562 0 -3.691", "Al 3.747 0 1.563", "Al -3.86 0 -1.981", "Al 1.144 -3.616 2.457", "Al 1.144 3.616 2.457", "Al -2.686 3.632 0.653", "Al -2.686 -3.632 0.653", "Al -3.422 -1.822 2.467", "Al -3.422 1.822 2.467", "Al 0.388 1.823 4.238", "Al 0.388 -1.823 4.238"]}, "Al on the Mo site 2a": {"place in the crystal, Å": [0.0, 0.0, 0.0], "nearest atoms, from there": ["Al 0 0 0", "Al -0.702 1.846 1.811", "Al -0.702 -1.846 1.811", "Al 0.702 -1.846 -1.811", "Al 0.702 1.846 -1.811", "Al 1.924 -1.865 0.894", "Al 1.924 1.865 0.894", "Al -1.924 1.865 -0.894", "Al -1.924 -1.865 -0.894", "Al -2.684 0 0.919", "Al 2.684 0 -0.919", "Al 1.168 0 2.81", "Al -1.168 0 -2.81", "Mo 0 -3.653 0", "Mo 0 3.653 0", "Mo -1.536 0 3.37", "Mo 1.536 0 -3.37", "Al 3.864 0 1.755", "Al -3.864 0 -1.755", "Al -2.665 3.644 0.902", "Al 2.665 3.644 -0.902", "Al -2.665 -3.644 0.902", "Al 2.665 -3.644 -0.902", "Al -1.178 -3.656 -2.75", "Al 1.178 -3.656 2.75", "Al 1.178 3.656 2.75", "Al -1.178 3.656 -2.75"]}, "Al on the Mo site 4i": {"place in the crystal, Å": [-3.072, -1.817, -3.354], "nearest atoms, from there": ["Al -0.03 0 -0.554", "Al -0.781 -1.644 1.536", "Al -0.781 1.644 1.536", "Al 1.885 -1.796 0.59", "Al 1.885 1.796 0.59", "Al -2.713 0 0.618", "Al 1.154 0 2.545", "Al -1.906 -1.913 -1.214", "Al -1.906 1.913 -1.214", "Al 0.762 -1.994 -2.097", "Al 0.762 1.994 -2.097", "Al 2.809 0 -1.212", "Mo -1.115 0 -3.114", "Mo 0.001 -3.608 0.005", "Mo 0.001 3.608 0.005", "Mo -1.533 0 3.459", "Al 1.56 0 -3.738", "Al 3.754 0 1.587", "Al -3.844 0 -1.999", "Al 1.138 -3.595 2.466", "Al 1.138 3.595 2.466", "Al -2.68 3.62 0.67", "Al -2.68 -3.62 0.67", "Al -3.403 -1.779 2.48", "Al -3.403 1.779 2.48", "Al 0.382 1.815 4.271", "Al 0.382 -1.815 4.271"]}, "Mo on the Al site 4i (number 1)": {"place in the crystal, Å": [-1.918, -1.817, -0.887], "nearest atoms, from there": ["Mo -0.052 0 -0.111", "Al -0.783 1.783 1.756", "Al -0.783 -1.783 1.756", "Mo -1.038 0 -2.505", "Al 2.555 0 -0.947", "Al 0.784 -1.856 -1.878", "Al 0.784 1.856 -1.878", "Al -1.985 -1.765 -0.86", "Al -1.985 1.765 -0.86", "Mo 1.928 -1.83 0.862", "Mo 1.928 1.83 0.862", "Al 1.127 0 2.579", "Mo -2.76 0 0.993", "Al -0.023 -3.608 -0.013", "Al -0.023 3.608 -0.013", "Al -1.495 0 3.641", "Al 1.607 0 -3.647", "Al 3.841 0 1.768", "Al -3.859 0 -1.833", "Mo -1.163 -3.63 -2.474", "Mo -1.163 3.63 -2.474", "Al 2.644 -3.636 -0.888", "Al 2.644 3.636 -0.888", "Mo -2.681 3.638 0.892", "Mo -2.681 -3.638 0.892"]}, "Mo on the Al site 4i (number 2)": {"place in the crystal, Å": [1.195, -1.817, -8.077], "nearest atoms, from there": ["Mo -0.002 0 0.052", "Mo -0.85 -1.8 1.679", "Mo -0.85 1.8 1.679", "Mo 0.74 1.825 -1.835", "Mo 0.74 -1.825 -1.835", "Al 2.617 0 -0.9", "Al -1.949 -1.786 -0.865", "Al -1.949 1.786 -0.865", "Al 1.896 -1.802 0.961", "Al 1.896 1.802 0.961", "Al -2.718 0 0.995", "Al -1.183 0 -2.646", "Al 1.043 0 2.785", "Al -0.009 -3.566 0.005", "Al -0.009 3.566 0.005", "Al 1.423 0 -3.565", "Al -1.569 0 3.61", "Mo 3.791 0 1.582", "Mo -3.892 0 -1.764", "Al 2.615 -3.625 -0.894", "Al 2.615 3.625 -0.894", "Al -2.706 -3.629 0.971", "Al -2.706 3.629 0.971", "Al -1.203 3.621 -2.655", "Al -1.203 -3.621 -2.655"]}, "Mo on the Al site 4i (number 3)": {"place in the crystal, Å": [-1.504, -1.817, -7.112], "nearest atoms, from there": ["Mo 0.151 0 0.305", "Al 0.735 -1.761 -1.809", "Al 0.735 1.761 -1.809", "Al -1.785 -1.77 -0.866", "Al -1.785 1.77 -0.866", "Mo 1.888 -1.873 0.671", "Mo 1.888 1.873 0.671", "Al -0.908 -1.953 1.792", "Al -0.908 1.953 1.792", "Mo -2.779 0 0.687", "Al 2.713 0 -0.913", "Mo -1.179 0 -2.71", "Al 1.221 0 2.713", "Al -0.005 -3.677 -0.035", "Al -0.005 3.677 -0.035", "Al 1.5 0 -3.62", "Mo -1.538 0 3.655", "Al 3.775 0 1.774", "Al -3.856 0 -1.81", "Mo -2.719 3.656 0.622", "Mo -2.719 -3.656 0.622", "Al 2.702 -3.656 -0.981", "Al 2.702 3.656 -0.981", "Mo -1.182 -3.626 -2.704", "Mo -1.182 3.626 -2.704", "Al 1.176 -3.698 2.613", "Al 1.176 3.698 2.613"]}, "Mo on the Al site 4i (number 4)": {"place in the crystal, Å": [-0.34, -1.817, -4.511], "nearest atoms, from there": ["Mo -0.13 0 -0.15", "Al -0.855 -1.823 1.761", "Al -0.855 1.823 1.761", "Mo 0.716 -1.814 -1.924", "Mo 0.716 1.814 -1.924", "Al 2.615 0 -0.828", "Mo 1.842 -1.797 1.105", "Mo 1.842 1.797 1.105", "Al 0.98 0 2.693", "Al -2.031 -1.884 -0.814", "Al -2.031 1.884 -0.814", "Al -1.175 0 -2.675", "Mo -2.73 0 1.149", "Al -0.001 -3.682 0.012", "Al -0.001 3.682 0.012", "Al 1.518 0 -3.575", "Al -1.588 0 3.636", "Al 3.747 0 1.787", "Mo -3.845 0 -1.962", "Al 2.588 -3.651 -0.826", "Al 2.588 3.651 -0.826", "Al -1.165 -3.654 -2.625", "Al -1.165 3.654 -2.625", "Al 1.044 -3.623 2.739", "Al 1.044 3.623 2.739", "Al 3.428 -1.828 -2.618", "Al 3.428 1.828 -2.618"]}}, "run_times": ["r²SCAN relaxation of the perfect crystal (11 atoms): 88 s on 8 vCPUs (AMD EPYC).", "r²SCAN relaxations from several starts, without symmetry, in the DFT code, 16 runs (54 to 56 atoms): 266 to 1,112 s each on 16 vCPUs (AMD EPYC, Intel Xeon).", "r²SCAN relaxation, 16 runs (219 to 221 atoms): 242 to 3,162 s each on 16 vCPUs (AMD EPYC, Intel Xeon).", "r²SCAN search for lower electronic states in the DFT code, 14 runs (54 to 56 atoms): 190 to 1,657 s each on 16 vCPUs (AMD EPYC, Intel Xeon).", "PBEsol stresses of the perfect crystal, for its volume, in the DFT code (11 atoms): 145 s on 8 vCPUs (AMD EPYC).", "PBEsol search for lower electronic states in the DFT code, 14 runs (54 to 56 atoms): 98 to 181 s each on 16 vCPUs (AMD EPYC).", "RPBE stresses of the perfect crystal, for its volume, in the DFT code (11 atoms): 142 s on 8 vCPUs (AMD EPYC).", "RPBE search for lower electronic states in the DFT code, 14 runs (54 to 56 atoms): 98 to 249 s each on 16 vCPUs (AMD EPYC, Intel Xeon Platinum 8488C).", "r²SCAN residual resistivity in the DFT code, 40 runs (54 to 221 atoms): 1,840 to 6,447 s each on 16 vCPUs (AMD EPYC, Intel Xeon).", "PBEsol residual resistivity in the DFT code, 14 runs (219 to 221 atoms): 1,683 to 3,025 s each on 16 vCPUs (AMD EPYC).", "RPBE residual resistivity in the DFT code, 14 runs (219 to 221 atoms): 1,884 to 2,939 s each on 16 vCPUs (AMD EPYC).", "LAK stresses of the perfect crystal, for its volume, in the DFT code (11 atoms): 180 s on 8 vCPUs (AMD EPYC).", "LAK residual resistivity in the DFT code, 14 runs (219 to 221 atoms): 2,311 to 2,931 s each on 16 vCPUs (AMD EPYC).", "r²SCAN single point on the perfect supercell in the DFT code, 2 runs (55 to 220 atoms): 36 to 83 s each on 16 vCPUs (AMD EPYC).", "PBEsol single point on the perfect supercell in the DFT code (220 atoms): 60 s on 16 vCPUs (AMD EPYC).", "RPBE single point on the perfect supercell in the DFT code (220 atoms): 66 s on 16 vCPUs (AMD EPYC).", "r²SCAN stresses of the perfect crystal, for its volume, in the DFT code (11 atoms): 198 s on 8 vCPUs (AMD EPYC).", "r²SCAN relaxation, in which at least one calculation stopped for want of memory: 1,130 s on 16 vCPUs (AMD EPYC).", "r²SCAN relaxation (221 atoms): 41 s on one H200."]}